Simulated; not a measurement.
{"formula": "YBiBr6", "space_group": "C2", "property": "relaxed structure and formation energy", "method": {"name": "r²SCAN+rVV10", "program": "dft", "known_error": "On layered crystals in our tests, it missed measured formation enthalpies by 0.08 eV per atom and volumes by 1.9% on average. Its competing phases and elements may have used any of our builds. Put on one zero, their energies agreed within 0.13 meV per atom in nine of ten, but about one magnetic run in fifty ended in another state."}, "notes": ["A learned potential took the relaxation's first steps, and DFT finished it. No distortion of lower symmetry was looked for, except any that an order of spins or orbitals brings, so the crystal may be unstable against one.", "The values with spin–orbit coupling rest on a further run, with no atom moved. All the others leave it out. In our tests on four compounds of Pb, formation energies lay 0.12 eV per atom below measured enthalpies on average without the coupling, and 0.03 below with it.", "The hull is built from a list of measured and predicted phases of these elements, in the same method. Most of those were relaxed by a learned potential and then loosely by DFT, which in a few left the potential's cell as it was.", "In our tests the cohesive energies of 22 transition metals missed by 0.4 eV per atom on average, and a compound carries its elements' errors in proportion.", "Without spin–orbit coupling, which lowers free atoms of Tl, Pb, Bi and Po, the cohesive energy is too high.", "A label such as Br1 counts that element's sites, in the structure's order.", "Through its 6 Br, Y shares edges with 3 Bi. Through its 6 Br, Bi shares edges with 3 Y.", "Our list of phases has no other structure of this formula, so none was compared.", "Without spin–orbit coupling, the gap in r²SCAN+rVV10 of a compound of Pb, Bi or Po can be far wider than the real one, as it is in PbTe and Bi₂Te₃.", "With spin–orbit coupling a gap in r²SCAN+rVV10 is usually too narrow, so it needn't be nearer the real one than the gap without."], "structure": {"cell": {"a": 7.122, "b": 12.322, "c": 6.778, "beta": 110.34}, "sites": [["Y", "2a", 0, 0, 0], ["Bi", "2a", 0, 0.3327, 0], ["Br", "4c", 0.2406, 0.9969, 0.7498], ["Br", "4c", 0.237, 0.1625, 0.2568], ["Br", "4c", 0.2507, 0.3402, 0.7482]], "relaxed_in": "r²SCAN+rVV10", "before_relaxation": {"source": "a calculated one from the Open Quantum Materials Database", "space_group": "C2", "cell": {"a": 7.22, "b": 12.528, "c": 7.075, "beta": 110.57}, "sites": [["Y", "2a", 0, 0, 0], ["Bi", "2a", 0, 0.3328, 0], ["Br", "4c", 0.2339, 0.9921, 0.7543], ["Br", "4c", 0.2351, 0.1623, 0.2451], ["Br", "4c", 0.2458, 0.3447, 0.754]]}}, "values": {"formation_energy_eV_per_atom": -1.473, "energy_above_hull_meV_per_atom": 0, "cohesive_energy_eV_per_atom": 3.45, "band_gap_eV": 3.91, "gap_is_direct": false, "least_direct_gap_eV": 3.95, "density_g_per_cm3": 4.63, "volume_Å3_per_atom": 34.86, "magnetic_order": "none", "formation_energy_with_spin_orbit_eV_per_atom": -1.423, "band_gap_with_spin_orbit_eV": 2.76, "least_direct_gap_with_spin_orbit_eV": 2.83, "dimensions_of_bonding": 2, "is_polar": true, "nearest_neighbours_Å": {"Y–Br": 2.8, "Bi–Br": 2.86}, "neighbours": {"Y": "6 Br at 2.80 Å [YBr₆ octahedron]", "Bi": "6 Br (2 at 2.86 and 4 at 2.87 Å) [BiBr₆ octahedron, angles 86 to 92°]", "Br1": "1 Y at 2.80 Å and 1 Bi at 2.86 Å", "Br2": "1 Y at 2.80 Å and 1 Bi at 2.87 Å", "Br3": "1 Y at 2.80 Å and 1 Bi at 2.87 Å"}, "lowest_mixture_of_other_formulas": [{"formula": "BiBr3", "space_group": "C2/m", "share_of_atoms": 0.5, "formation_energy_eV_per_atom": -0.814, "structure_is_from": "the Materials Project"}, {"formula": "YBr3", "space_group": "R-3", "share_of_atoms": 0.5, "formation_energy_eV_per_atom": -2.132, "structure_is_by_analogy": true}], "energy_above_that_mixture_meV_per_atom": 0}, "notes_on_the_results": {"notes": ["The strongest bonds, judged by their lengths, form layers, and the shortest contact between those is Br–Br at 3.89 Å.", "The formation energy is relative to hcp Y (ferromagnetic in r²SCAN+rVV10, unlike the real metal; the moments lower that metal by about 40 meV per Y atom), rhombohedral Bi and solid Br₂.", "No moments survive from a start with parallel spins.", "The band gap is indirect, from a point near k = (0.2, 0.18, 0.22) to the zone-boundary point k = (0.5, 0.5, −0.5). The least direct gap lies at a point near k = (0.21, 0, 0.24). Here k is in the reciprocal axes of the conventional cell."]}, "run_times": {"relaxation_and_ground_state": ["The learned potential PET-MAD, first guess at the structure, which DFT may not use (8 atoms): 14 s on 4 vCPUs (Intel Xeon).", "r²SCAN+rVV10 single point, 2 runs (8 atoms): 10 s (3×3×3 k-mesh) and 26 s (36 k-points, spin-polarised) on 4 vCPUs (Intel Xeon).", "r²SCAN+rVV10 relaxation (8 atoms, 36 k-points, 6 steps): 27 s on 4 vCPUs (Intel Xeon).", "r²SCAN+rVV10 relaxation (8 atoms, 135 k-points, 3 steps): 6 s on 16 vCPUs (AMD EPYC).", "r²SCAN+rVV10 single point with band energies (8 atoms, 36 k-points, bands at 66 k-points): 15 s on 16 vCPUs (Intel Xeon).", "r²SCAN+rVV10 single point with band energies, 2 runs (8 atoms, 36 k-points): 18 s (bands at 15 k-points) and 22 s (bands at 39 k-points) on 4 vCPUs (Intel Xeon).", "r²SCAN+rVV10+SOC single point with band energies, 2 runs (8 atoms, 3×3×3 k-mesh): 10 s (with a search for the band edges over many further k-points) and 16 s (bands at 13 k-points) on 16 vCPUs.", "Together these used 20 vCPU-minutes."]}}